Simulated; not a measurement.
{"formula": "La2Ag", "space_group": "I4/mcm", "property": "electric field gradients and quadrupole couplings", "method": {"name": "r²SCAN", "program": "dft", "known_error": "In our tests on 74 crystals, 83 quadrupole couplings of various elements lay typically 10% from the measured ones, and within 25% four times in five, though small ones can be far off."}, "notes": ["The gradients are for atoms at rest. Vzz is the tensor's principal value of largest size. A coupling is the size of eQVzz/h, for the isotope's tabulated quadrupole moment Q (Stone, IAEA, INDC(NDS)-0833, 2021)."], "caution": "Some of these results are doubtful; see the notes after them.", "values": {"sites": {"La": {"Vzz_1e21_V_per_m2": -12.4, "asymmetry": 0.3, "Vzz_axis": "at right angles to c", "isotope": "139La", "quadrupole_coupling_size_MHz": 61.6, "highest_NQR_line_MHz": 13.1}, "Ag": {"Vzz_1e21_V_per_m2": -3.84, "asymmetry": 0.0}}}, "structure": {"cell": {"a": 7.789, "c": 6.071}, "sites": [["La", "8h", 0.1569, 0.6569, 0], ["Ag", "4a", 0, 0, 0.25]], "relaxed_in": "r²SCAN", "starting_structure": "a calculated one from the Alexandria database"}, "ground_state": {"method": "r²SCAN", "program": "dft", "energy_above_hull_meV_per_atom": 33, "magnetic_order": "none"}, "notes_on_the_results": {"notes": ["At Ag, a coarser mesh of k-points may change the gradient by up to a quarter, or by 0.04 × 10²¹ V/m² where it is small.", "The remaining notes are on the crystal's structure and ground state.", "The crystal lies 33 meV per atom above another structure of this formula, one built by analogy with a form of La₂Au, in space group Pnma."]}, "run_times": {"this_property": ["r²SCAN single point with electric field gradients (6 atoms, 14×14×14 k-mesh): 19 s on 16 vCPUs (Intel Xeon).", "r²SCAN single point with electric field gradients (6 atoms, 11×11×11 k-mesh): 15 s on 4 vCPUs (AMD EPYC).", "Together these used 6.1 vCPU-minutes."]}}